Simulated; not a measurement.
{"property": "core-level binding energies and their shifts (XPS)", "surface": "bare Rh(111)", "species": "InMe3 (trimethylindium), after a reaction on the surface. It is split into CH3In (bonded to the surface's Rh) and 2 × CH3 (bonded to the surface's Rh). Within the adsorbate 2 In–C bonds opened.", "structure_from": "r²SCAN+rVV10 in our DFT code relaxed it, after a search with a learned potential. That search was for the whole adsorbate and met this product on the way, so other products may lie lower, and the barrier to it wasn't calculated. In that functional it lies at -3.69 eV from the clean slab and the free adsorbate.", "series": ["Core levels of the products of the adsorption of the compounds MMe3 on bare Rh(111), changing the central atom M", "Core levels of the products of the adsorption of InMe3 on the close-packed faces of bare metals, changing the metal"], "slab": "The slab was cut from the bulk crystal, with 4 atomic layers. The lowest 2 are held at the bulk's places. Here its cell has 64 Rh, In, 3 C and 9 H in all, on 0.99 nm², which makes 1.01 of the added species per nm².", "definition": "A binding energy is the energy that takes one electron out of that atom's core shell, with the other electrons relaxed and the nuclei held, as in the main line of an X-ray photoelectron spectrum (XPS). It counts from the Fermi level. For a shift from a gas, the clean face's work function is added. A shift is this line less the other, so that a positive one is a higher binding energy. Its initial-state part is the change in the depth of the shell's Kohn–Sham level without a hole, and its final-state part is the rest, which is negative where the hole is better screened. Satellites, multiplets and vibrations are left out.", "method": "Plane-wave PAW DFT in VASP 6.6.1, in r²SCAN, RPBE and PBEsol, all on that one structure, with a cutoff of 450 eV, real-space projectors, Gaussian smearing of 0.15 eV, a Γ-centred 3×3 mesh, and the Coulomb kernel cut off across the vacuum. The PAW files are Rh, In_d, C and H. Each energy is the difference of two self-consistent total energies, with and without the hole (ΔSCF). The hole is spherical and has no spin, and the rest of the core is frozen. The runs have no spin. The electron goes to the Fermi level. Our own classical correction, for a charge and its mirror image with the calculated dipole, takes out the repulsion of the hole's periodic images. Charges are Bader's, from critic2, and count the hole's own. They're only a rough guide to a shift, since a hole makes its atom's basin swell, and the border between two atoms of one element moves easily. So a species' gain of Bader electrons overstates what the hole draws from the slab, most of all where its atom is bonded to the surface. A bond here is a distance within about 0.4 Å of the sum of two covalent radii.", "scale": "The calculation gives only differences, so each functional is made to match one measured line of each element, which no shift depends on: In 3d5/2 at 443.9 eV from the Fermi level in indium (as given by the X-Ray Data Booklet); C 1s at 290.84 eV in CH4 gas (as given by Wang and Chong, 2025); Rh 3d5/2 at 307.2 eV from the Fermi level in rhodium (as given by the X-Ray Data Booklet).", "known_errors": "Our lab check was on faces of metals, clean and with atoms or small molecules. r²SCAN missed 19 measured shifts of the substrate's own top atoms by 0.07 eV on average, or 20% of their mean size (RPBE by 0.06 eV and PBEsol by 0.06 eV), and by 0.1 at most, and had the right sign in 15 of the 15 of 0.2 eV or more. It missed 34 binding energies by 0.20 eV on average, or 0.05% (RPBE by 0.26 eV and PBEsol by 0.27 eV), and by 0.7 at most. In a change of those from one species or surface to another it missed by 0.29 eV, or 23% of the changes' mean size. That met our own marks. It had no case like this one, with such a species on this sort of substrate, so these values' errors may be larger. The scale of In is set in a metallic crystal, and carries over to other materials less well. On such scales r²SCAN's binding energies of gases were off from measurements by -0.1 to +0.1 eV for Sn, -1.2 to -0.3 eV for Ti, -1.1 to -0.3 eV for Cr, +0.3 to +0.4 eV for Fe and +0.2 to +0.9 eV for Co (at most 0.3%), and no other element was tested. A distance between such a line and another element's has that error too, and shifts between like compounds should be surer. On the molecules by which we chose the PAW files, r²SCAN's shifts differed on average from those of all-electron PySCF, whose whole core relaxes, by 0.04 eV for In (2%; 3 molecules; 0.08 eV in the final-state part alone) and 0.05 eV for C (1%; 10 molecules; 0.03 eV in the final-state part alone). No all-electron calculation has tested the frozen core of Rh. In tests on Al, Cu or Ru, a line moved by 0.02 eV on average and 0.07 at most with the holes twice as far apart, at the same coverage (6 holes, in PBEsol); by 0.01 eV on average and 0.02 at most with a finer k-mesh (6 holes, in PBEsol); by 0.04 eV on average and 0.14 at most with a cutoff of 600 eV and exact projectors (6 holes, in r²SCAN). At the top of a tall species the holes' distance moved one by 0.11 eV. No thicker slab of a metal was tested. No shift of a surface species from a free molecule was checked against measurements, and such a one also has the error of the face's vacuum level. The lines are for this coverage, and include the field of the species in the other cells. In three PBEsol tests outside metals, a quarter of the coverage moved a line by 0.14 to 0.37 eV, or 14 to 27% of the species' change to the vacuum level. A line also depends on its structure: bonds 0.02 Å shorter moved one molecule's Hf 4f by 0.22 eV.", "substrate": {"about": "Its own lines are of a hole in a supercell of 64 atoms of the bulk crystal, at the slab's calculated lattice. The scales' crystals have lattices of their own, so even a pure metal's line can differ a little from the one that sets its scale.", "binding_energy_eV": {"Rh 3d5/2": {"r²SCAN": 307.22, "RPBE": 307.22, "PBEsol": 307.22}}, "clean_face's_work_function_eV": {"r²SCAN": 5.14, "RPBE": 4.97, "PBEsol": 5.29}, "work_function_with_the_species_in_r²SCAN_eV": 4.13}, "lines": [{"line": "In 3d5/2", "atom": "In1", "which_is": "In in CH3In, bonded to C, and to 3 Rh of the surface", "atoms_like_it_with_itself": 1, "bond_lengths_ang": {"C": [2.15], "surface Rh": [2.64, 2.66, 2.69]}, "height_over_the_clean_face's_outermost_heavy_atom_ang": 2.2, "binding_energy_eV": {"r²SCAN": 443.67, "RPBE": 443.72, "PBEsol": 443.73}, "shifts": [{"from": "free InMe3's In bonded to 3 C", "eV": {"r²SCAN": -1.69, "RPBE": -1.71, "PBEsol": -1.49}, "initial-state_part_in_r²SCAN_eV": 1.44, "final-state_part_in_r²SCAN_eV": -3.13}], "in_r²SCAN": {"bader_charge_without_and_with_the_hole_e": [0.81, 0.81], "species'_gain_of_bader_electrons_with_the_hole": 0.99, "correction_for_the_hole's_images_already_included_eV": 0.0}}, {"line": "C 1s", "atom": "C2", "which_is": "C in CH3, bonded to 3 H, and to 3 Rh of the surface", "atoms_like_it_with_itself": 2, "bond_lengths_ang": {"H": [1.11, 1.12, 1.12], "surface Rh": [2.23, 2.26, 2.27]}, "height_over_the_clean_face's_outermost_heavy_atom_ang": 1.7, "binding_energy_eV": {"r²SCAN": 284.09, "RPBE": 284.16, "PBEsol": 284.22}, "shifts": [{"from": "free InMe3's C bonded to 3 H and In", "eV": {"r²SCAN": -0.12, "RPBE": -0.2, "PBEsol": 0.03}, "initial-state_part_in_r²SCAN_eV": 2.79, "final-state_part_in_r²SCAN_eV": -2.91}], "in_r²SCAN": {"bader_charge_without_and_with_the_hole_e": [-0.37, -1.16], "species'_gain_of_bader_electrons_with_the_hole": 0.76, "correction_for_the_hole's_images_already_included_eV": 0.0}}, {"line": "C 1s", "atom": "C3", "which_is": "C in CH3In, bonded to 3 H and In", "atoms_like_it_with_itself": 1, "bond_lengths_ang": {"H": [1.09, 1.09, 1.09], "In": [2.15]}, "height_over_the_clean_face's_outermost_heavy_atom_ang": 4.3, "doubt": "The hole draws much of an electron from the slab, although it lies over 4 Å above the surface. That state may be weak in a spectrum, whose main line would then lie higher.", "binding_energy_eV": {"r²SCAN": 283.72, "RPBE": 283.78, "PBEsol": 283.82}, "shifts": [{"from": "free InMe3's C bonded to 3 H and In", "eV": {"r²SCAN": -0.5, "RPBE": -0.58, "PBEsol": -0.37}, "initial-state_part_in_r²SCAN_eV": 1.55, "final-state_part_in_r²SCAN_eV": -2.05}], "in_r²SCAN": {"bader_charge_without_and_with_the_hole_e": [-0.4, -1.19], "species'_gain_of_bader_electrons_with_the_hole": 0.87, "correction_for_the_hole's_images_already_included_eV": -0.17}}, {"line": "Rh 3d5/2", "atom": "Rh4", "which_is": "surface Rh bonded to 9 Rh, and to C of the species", "atoms_like_it_with_itself": 6, "bond_lengths_ang": {"Rh": "2.65 to 2.71", "species C": [2.26]}, "height_over_the_clean_face's_outermost_heavy_atom_ang": 0.0, "binding_energy_eV": {"r²SCAN": 306.98, "RPBE": 306.96, "PBEsol": 306.97}, "shifts": [{"from": "the substrate's own line", "eV": {"r²SCAN": -0.24, "RPBE": -0.26, "PBEsol": -0.25}, "initial-state_part_in_r²SCAN_eV": -0.31, "final-state_part_in_r²SCAN_eV": 0.07}], "in_r²SCAN": {"bader_charge_without_and_with_the_hole_e": [0.04, -0.07], "range_of_the_like_atoms'_initial-state_shifts_from_this_one_eV": [-0.06, 0.02], "correction_for_the_hole's_images_already_included_eV": 0.0}}, {"line": "Rh 3d5/2", "atom": "Rh5", "which_is": "surface Rh bonded to 9 Rh, and to In of the species", "atoms_like_it_with_itself": 3, "bond_lengths_ang": {"Rh": "2.62 to 2.75", "species In": [2.64]}, "height_over_the_clean_face's_outermost_heavy_atom_ang": 0.0, "binding_energy_eV": {"r²SCAN": 306.85, "RPBE": 306.83, "PBEsol": 306.83}, "shifts": [{"from": "the substrate's own line", "eV": {"r²SCAN": -0.37, "RPBE": -0.39, "PBEsol": -0.39}, "initial-state_part_in_r²SCAN_eV": -0.48, "final-state_part_in_r²SCAN_eV": 0.11}], "in_r²SCAN": {"bader_charge_without_and_with_the_hole_e": [-0.19, -0.28], "range_of_the_like_atoms'_initial-state_shifts_from_this_one_eV": [-0.09, 0.0], "correction_for_the_hole's_images_already_included_eV": 0.0}}], "agreement_of_the_functionals": {"shifts_whose_sign_they_agree_on": 4, "shifts_whose_sign_they_disagree_on": 0, "other_shifts_within_0.1_eV_of_zero_in_one_or_more": 1, "their_mean_span": "0.14 eV, or 24% of the shifts' mean size"}, "clean_face's_top_atoms'_binding_energies_in_r²SCAN_eV": ["Rh bonded to 9 Rh, 0.0 Å deep: 306.79", "Rh bonded to 12 Rh, 2.2 Å deep: 307.41"], "structure": {"about": "In Å, with z along the outward normal. The atoms with lines are numbered, and the rest of the species and the slab's nearest atoms follow.", "cell_ang": [[10.714, 0.0, 0.0], [-5.357, 9.279, 0.0], [0.0, 0.0, 22.0]], "atoms": ["In1 0.00 0.00 0.00", "C2 -4.09 -2.40 -0.49", "C3 -0.04 -0.04 2.15", "Rh4 -4.05 -3.96 -2.12", "Rh5 1.36 0.71 -2.15", "H -4.99 -1.89 -0.07", "H -3.21 -1.89 -0.05", "H -4.10 -3.43 -0.08", "H -1.04 0.23 2.50", "H 0.69 0.66 2.54", "H 0.20 -1.05 2.50", "C -0.04 -4.73 -0.50", "H 0.87 -4.22 -0.08", "H -0.92 -4.22 -0.05", "H -0.03 -5.76 -0.08", "Rh -0.02 -6.28 -2.12", "Rh 1.33 -3.94 -2.12", "Rh -5.40 -1.61 -2.12", "Rh -2.70 -1.62 -2.11", "Rh -1.35 -3.95 -2.12", "Rh 2.63 3.00 -2.17", "Rh 3.99 0.70 -2.16", "Rh 2.66 1.47 -4.33", "Rh -4.04 -5.48 -4.30", "Rh -1.40 0.72 -2.14", "Rh -5.38 -6.26 -2.15", "Rh 1.31 -0.85 -4.31", "Rh -0.02 1.46 -4.31", "Rh 2.66 -1.62 -2.15", "Rh -2.69 -3.17 -4.30", "Rh -5.38 -3.17 -4.32", "Rh -0.02 -1.62 -2.14", "Rh -6.75 -3.96 -2.17", "Rh -2.67 3.00 -2.17", "Rh 1.31 -8.55 -2.17"]}, "run_times": ["the ground state of a slab in VASP, in PBEsol and then RPBE and then r²SCAN (77 atoms): 3,324 s on 16 vCPUs (AMD EPYC).", "a core hole of a slab in VASP, in PBEsol and then RPBE and then r²SCAN, 5 runs (77 atoms): 1,774 to 3,916 s each on 16 vCPUs (AMD EPYC, Intel Xeon)."]}